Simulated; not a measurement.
{"formula": "BaAg4As3", "space_group": "P4/mmm", "property": "electric field gradients and quadrupole couplings", "method": {"name": "r²SCAN", "program": "dft", "known_error": "In our tests on 74 crystals, 83 quadrupole couplings of various elements lay typically 10% from the measured ones, and within 25% four times in five, though small ones can be far off."}, "notes": ["The gradients are for atoms at rest. Vzz is the tensor's principal value of largest size. A coupling is the size of eQVzz/h, for the isotope's tabulated quadrupole moment Q (Stone, IAEA, INDC(NDS)-0833, 2021). A site's number counts its element's sites in the structure's order."], "caution": "Some of these results are doubtful; see the notes after them.", "structure": {"cell": {"a": 4.587, "c": 8.46}, "sites": [["Ba", "1a", 0, 0, 0], ["Ag", "4i", 0, 0.5, 0.3262], ["As", "1b", 0, 0, 0.5], ["As", "2h", 0.5, 0.5, 0.1467]], "relaxed_in": "r²SCAN", "starting_structure": "a calculated one from the Alexandria database"}, "values": {"sites": {"Ba": {"Vzz_1e21_V_per_m2": 0.4, "asymmetry": 0.0, "isotope": "137Ba", "quadrupole_coupling_size_MHz": 2.31, "highest_NQR_line_MHz": 1.16}, "Ag": {"Vzz_1e21_V_per_m2": 2.52, "asymmetry": 0.53}, "As1": {"Vzz_1e21_V_per_m2": -0.83, "asymmetry": 0.0, "Vzz_axis": "along c", "isotope": "75As", "quadrupole_coupling_size_MHz": 6.23, "highest_NQR_line_MHz": 3.11}, "As2": {"Vzz_1e21_V_per_m2": 19.9, "asymmetry": 0.0, "Vzz_axis": "along c (towards a neighbouring As)", "isotope": "75As", "quadrupole_coupling_size_MHz": 149, "highest_NQR_line_MHz": 74.7}}}, "ground_state": {"method": "r²SCAN", "program": "dft", "energy_above_hull_meV_per_atom": 57, "magnetic_order": "none"}, "notes_on_the_results": {"notes": ["By Löwdin's projections, As1's p orbital along the axis of Vzz holds 1.38 electrons, and the two across it 1.41 each on average; As2's p orbital along the axis of Vzz holds 1.02 electrons, and the two across it 1.39 each on average. These counts move charge from anions to cations, so they compare only between sites with like neighbours, and to about 0.03 electron. In our tests such counts followed large changes of a gradient, but not always those of about 10%.", "At Ba and Ag, a coarser mesh of k-points may change the gradient by up to a quarter, or by 0.04 × 10²¹ V/m² where it is small."]}, "run_times": {"this_property": ["r²SCAN single point with electric field gradients (8 atoms, 2,250 k-points): 15 s on 16 vCPUs (AMD EPYC).", "r²SCAN single point with electric field gradients (8 atoms, 980 k-points): 22 s on 4 vCPUs (AMD EPYC).", "r²SCAN single point (8 atoms, 486 k-points): 28 s on 4 vCPUs (AMD EPYC).", "Together these used 7.3 vCPU-minutes."]}}